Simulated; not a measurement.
{"formula": "NaLuS2", "space_group": "R-3m", "property": "point defect", "of": {"defect": "Lu on Na's site"}, "method": {"name": "HSE06 supercell at one k-point, with the atoms held where r²SCAN left them after a search in PBEsol, and corrected for its size", "program": "VASP 6.6.1, with our DFT code for the band gap and the permittivities, and pydefect 0.10.1 for the correction"}, "notes": ["Charges from +2 to 0 were calculated, in a supercell of 48 atoms whose images lie 10.4 Å apart. There, at one mean-value k-point, away from Γ, VASP relaxed ten defect structures with PBEsol, and then, with r²SCAN, the best at each charge that the defect held. A relaxation stops, often at its first step in the second functional, once it is predicted to gain under 4 meV more in the first or 8 meV in the second, and that gain is counted. One that runs out of steps may have up to 50 meV left. The size correction (after Kumagai and Oba) uses a static permittivity of 8.2 to 14.1 by axis.", "Only the nearest neighbours are listed, so longer bonds may be left out.", "The remaining notes are on the crystal's structure and ground state.", "The gap in r²SCAN is typically 20 to 30% too narrow, by our tests."], "caution": "Some of these results are doubtful; see the notes after them.", "values": {"host_band_gap_eV": 3.28, "stable_charges": [2, 1, 0], "further_charges_may_be_stable": true, "transition_levels": [{"charges": "+2/+1", "above_valence_band_eV": 3.08, "below_conduction_band_eV": 0.2, "kind": "shallow donor"}, {"charges": "+1/0", "above_valence_band_eV": 3.23, "below_conduction_band_eV": 0.05, "kind": "shallow donor"}]}, "structure": {"cell": {"a": 3.886, "c": 19.825}, "sites": [["Na", "3a", 0, 0, 0], ["Lu", "3b", 0, 0, 0.5], ["S", "6c", 0, 0, 0.2414]], "relaxed_in": "r²SCAN", "starting_structure": "a measured one from the Crystallography Open Database"}, "ground_state": {"method": "r²SCAN", "program": "our DFT code", "energy_above_hull_meV_per_atom": 0, "magnetic_order": "none"}, "notes_on_the_results": {"notes": ["VASP then ran HSE06 on two of the defect's structures and on the perfect cell, with the atoms held. Those are the states that were stable in r²SCAN or might become so, and the hybrid hasn't tested any other charge. The valence-band top is the perfect cell's highest level, moved by r²SCAN's step from its k-point to the true top, and the gap of 3.3 eV is HSE06's by our DFT code.", "As the Fermi level rises through the gap, the defect's charge goes from +2 to +1, then 0. (+2/+1) is shallow: no deeper state of its electron was found, and a hydrogen-like model with a calculated band mass of 0.52 free-electron masses binds it by roughly 0.2 eV. (+1/0) is shallow: no deeper state of its electron was found, and a hydrogen-like model with a calculated band mass of 0.52 free-electron masses binds it by roughly 0.05 eV. No negative state was found to be stable in the gap.", "Counting from the valence-band top, the study from r²SCAN's energies, in the same gap, has (+2/+1) shallow, about 0.2 eV from the conduction-band bottom by a hydrogen-like model; (+1/0) shallow, about 0.05 eV from the conduction-band bottom by a hydrogen-like model.", "At a charge of +2, it has 6 S at 2.75 Å, where Na had 6 S at 2.89 Å.", "In HSE06 some of the charge is in a band at a charge of +1, so that state is left out.", "No run was made at a negative charge, since the search stops where PBEsol shows no level of the defect's own for more electrons, so such a state isn't ruled out.", "These further numbers aren't settled. A state at a charge of +1 isn't counted, since some of the charge is in a band. If it is counted, then by HSE06's own states, at +2 and +1, (+2/+1) lies 0.44 eV below the conduction-band bottom. The energy of so spread an electron depends on the cell. At its one k-point, the perfect crystal's lowest empty level lies 0.28 eV above the conduction-band bottom, and the electron gains up to 0.13 eV by exchange with itself.", "A shallow level's depth isn't the hybrid's own, since the model takes its mass and permittivity from the study in r²SCAN. HSE06 often makes so wide a gap too narrow, by a few tenths of an eV or, in the widest, by over 2 eV, so levels may lie further from one edge or both than is given, and one just inside the true gap may be missed."], "on_the_method": {"known_error": "This sort of defect wasn't checked systematically, but donors' levels deeper than 0.1 eV were 0.3 eV from measured ones on average, and anion vacancies' 0.5 eV."}}, "run_times": {"this_property": ["Our DFT code, r²SCAN single point (4 atoms, 108 k-points): 4 s on 4 vCPUs (Intel Xeon).", "Our DFT code, HSE06 single point (4 atoms, 108 k-points): 8 s on 16 vCPUs (AMD EPYC).", "Our DFT code, r²SCAN single point with band energies (4 atoms, 256 k-points, bands at 4 k-points): 8 s on 4 vCPUs (Intel Xeon).", "Our DFT code, r²SCAN DFPT Γ-point phonons, permittivity and Born charges with their ground state (4 atoms, 108 k-points, further k-points of its own for the field's response): 42 s on 4 vCPUs (Intel Xeon).", "pydefect, finite-size charge corrections, 8 runs: 2 to 4 s each on 4 vCPUs, summing to 18 s.", "Its runs, timed or not, include those on the perfect crystal, and the semilocal search for the defect's structures."]}}